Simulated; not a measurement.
{"molecule": "Cr(PF3)", "what": "The cross section and rate for the ionisation of (trifluorophosphine)chromium by electrons, with its polarisability, in the gas", "formula": "CrF3P", "ligands": {"PF3": "trifluorophosphine"}, "about": "Each species is calculated as one molecule in vacuum, in its lowest form found. Molecules are chosen to fill series, and some have never been made.", "series": ["The ions of M(PF3), in the gas", "The ions of CrL (L neutral), in the gas", "The ions of Cr(CO)ₙ(PF3), in the gas", "The ions of Cr(PF3)ₙ, in the gas"], "method": {"structure": "The lowest form found of the neutral, a septet, from starts that the learned potential OrbMol-v2 proposed. It was relaxed in ωB97X-D3(BJ), in PySCF.", "cross_section": "The binary-encounter-Bethe (BEB) model of Kim and Rudd (Phys. Rev. A 50, 3954), a formula with no fitted constant, on the binding and kinetic energies of Hartree–Fock orbitals from PySCF 2.15.1. Those are in def2-TZVP. The level with the largest share (97%) of the orbital that ωB97X-D3(BJ)'s ion lacks is moved to ωB97M-V's vertical ionisation energy, as is any that lies above that, and the others keep Hartree–Fock's energies, which are often too deep. The rates depend strongly on those levels, so they're rougher than the peak. It's the total over all the ions that a collision gives, but leaves out excitation followed by autoionisation. Orbitals of like energies are listed together. Atoms beyond Ne have that basis uncontracted, and SBKJC core potentials, after Huo and Kim (Chem. Phys. Lett. 319, 576). Ionisation from those cores is left out.", "on_G₀W₀'s_levels": "The same sum, on ωB97X-D3(BJ)'s orbitals in that basis, with their binding energies from PySCF's G₀W₀ (density-fitted, by analytic continuation), and with no level moved. Each estimates a band of the photoelectron spectrum, without spin–orbit coupling, though beyond about 20 eV a real band often breaks up into satellites. Levels that DFT puts deeper than 40 eV only keep DFT's energies, and are marked so. A level's make-up is Löwdin's, in the free atoms' orbitals. Each spin has levels of its own, which only roughly stand for the ion's multiplets.", "dipole_and_polarisability": "ωB97M-V without its VV10 term, in PySCF, with all electrons in x2c-TZVPPall and diffuse functions. The polarisability is the electronic part alone, from the dipole in small static fields."}, "checks_against_measurements": ["On 1 measured peak cross section of a transition metal's compound, BEB on Hartree–Fock's levels is off by 0.30 Å² (2.0%), but that is too few to judge. BEB on G₀W₀'s levels is off by 9.7%.", "The rates, and the cross sections away from the peak, aren't checked.", "On 23 measured first photoelectron bands of transition metals' compounds (mostly closed shells), G₀W₀ is off by a mean of 0.25 eV (2.6%) and at most 0.7 eV, which passes the limit of 5% that was set beforehand. Their deeper levels aren't checked.", "On 16 measured polarisabilities (of hydrides, halides, three metallocenes and OsO4), ωB97M-V is off by a mean of 0.31 Å³ (3.6%), which passes the limit of 6% that was set beforehand, as do its trends. It had no case like this one, so this counts as unchecked."], "vertical_ionisation_energy_eV": {"ωB97M-V": 6.07, "PBE0-D3(BJ)": 6.31, "r²SCAN-D4": 6.55, "B2GP-PLYP-D3(BJ)": 6.07, "CCSD(T)": 6.11}, "Hartree–Fock_orbitals_[binding_eV,kinetic_eV,electrons]": [[5.6, 11.3, 1, "moved to the ionisation energy"], [10.0, 126.4, 3], [10.4, 132.8, 2], [13.8, 40.0, 1], [14.5, 45.5, 1], [18.9, 90.8, 2], [19.3, 88.6, 4], [20.5, 81.9, 4], [21.7, 69.2, 2], [22.3, 75.5, 4], [25.8, 63.8, 2], [45.3, 104.7, 4], [46.8, 92.8, 2], [50.5, 81.7, 3], [62.7, 82.7, 3], [86.4, 44.8, 1], [96.5, 45.2, 1], [717.5, 1013.4, 6]], "BEB_cross_section_Å²": {"8 eV": 0.766, "10 eV": 1.42, "12 eV": 2.11, "15 eV": 2.97, "20 eV": 4.12, "30 eV": 6.25, "50 eV": 8.3, "70 eV": 9.04, "100 eV": 9.21, "200 eV": 8.07, "500 eV": 5.23, "1000 eV": 3.32}, "its_peak": {"eV": 92, "Å²": 9.23}, "BEB_rate_coefficient_for_Maxwellian_electrons_m³_per_s": {"kT = 2 eV": {"value": 1.7e-15, "with_the_methods'_highest_and_lowest_ionisation_energies": [1.2e-15, 1.7e-15]}, "kT = 3 eV": {"value": 6.4e-15, "with_the_methods'_highest_and_lowest_ionisation_energies": [5e-15, 6.4e-15]}, "kT = 5 eV": {"value": 2.2e-14, "with_the_methods'_highest_and_lowest_ionisation_energies": [1.9e-14, 2.2e-14]}, "kT = 10 eV": {"value": 7.6e-14, "with_the_methods'_highest_and_lowest_ionisation_energies": [7e-14, 7.6e-14]}}, "on_G₀W₀'s_levels": {"G₀W₀_levels_[binding_eV,kinetic_eV,electrons,make-up]": [[6.2, 18.5, 1, "81% Cr 4s"], [7.8, 125.0, 3, "93% Cr 3d"], [7.9, 134.5, 2, "99% Cr 3d"], [12.8, 47.3, 1, "34% F 2p, 29% P 3s"], [13.3, 50.1, 1, "35% F 2p, 25% P 3s"], [16.3, 92.9, 2, "100% F 2p"], [16.8, 89.3, 4, "97% F 2p"], [17.9, 82.1, 4, "98% F 2p"], [19.0, 64.4, 2, "78% F 2p"], [19.9, 76.3, 4, "84% F 2p"], [23.0, 64.2, 2, "60% F 2p, 24% P 3s"], [38.8, 105.4, 4, "88% F 2s"], [40.2, 90.4, 2, "75% F 2s"], [47.1, 81.7, 3, "100% Cr 3p", "DFT's"], [52.7, 82.9, 3, "100% Cr 3p", "DFT's"], [77.2, 44.8, 1, "100% Cr 3s", "DFT's"], [82.4, 45.3, 1, "100% Cr 3s", "DFT's"], [675.5, 1012.8, 6, "100% F 1s", "DFT's"]], "BEB_cross_section_Å²": {"8 eV": 0.571, "10 eV": 1.5, "12 eV": 2.29, "15 eV": 3.32, "20 eV": 4.89, "30 eV": 7.66, "50 eV": 10.2, "70 eV": 11.1, "100 eV": 11.3, "200 eV": 9.8, "500 eV": 6.31, "1000 eV": 3.98}, "its_peak": {"eV": 91, "Å²": 11.3}, "BEB_rate_coefficient_for_Maxwellian_electrons_m³_per_s": {"kT = 2 eV": 1.6e-15, "kT = 3 eV": 6.6e-15, "kT = 5 eV": 2.5e-14, "kT = 10 eV": 9e-14}, "agreement": "Its first level, at 6.18 eV, is 2% above ωB97M-V's vertical ionisation energy. Its peak is 22% above that on Hartree–Fock's levels, and its rate at kT = 3 eV is 4% above theirs."}, "in_ωB97M-V": {"dipole_moment_D": 1.17, "mean_polarisability_Å³": 16.6}, "atoms_in_ωB97X-D3(BJ)_Å": "Cr 0.000 0.000 0.000; F -2.267 1.780 -2.313; P -0.740 1.651 -1.987; F -0.218 1.364 -3.436; F -0.389 3.176 -1.913", "run_times": ["ωB97X-D3(BJ) relaxations of a neutral species, with its vibrations, and its single points in four functionals and with spin–orbit coupling, and its ions at that structure, its Hartree–Fock orbitals and its dipole in small fields, in PySCF (5 atoms): 2,400 s on 4 vCPUs (AMD EPYC).", "ωB97X-D3(BJ) single points of a neutral and its cation, with the neutral's Hartree–Fock orbitals and G0W0 levels, in PySCF (5 atoms): 104 s on 4 vCPUs (AMD EPYC)."]}